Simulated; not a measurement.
{"property": "formation energy and charge levels of a defect in a 2D semiconductor or insulator", "host": "monolayer HfS₂ (1T)", "formula": "HfS2", "defect": "Pb on a site of S", "symbol": "Pb_S", "series": ["Atoms on a site of S, in monolayer HfS₂, with what is put in changing", "Monolayers with Pb on the site of an anion, with the host changing"], "method": "Plane-wave PAW DFT in our DFT code, on a free-standing monolayer that repeats only in its plane, with no symmetry and no vibrations. r²SCAN+rVV10 made 74 rough relaxations in a cell of 36 sites at one k-point, from different sites, remade bonds, random moves and net spins, and from the lowest neutral shapes among 120 relaxations in a learned potential. The search had no starts from the learned potential PET-MAD. In 3,051 other cases its starts gave a neutral form over 0.1 eV (4% of a typical gap) below the other first starts' in 1.0%, and such a form of another defect in 2.4%. That test covered only neutral states. r²SCAN+rVV10 relaxed the lowest few at each charge in the main cell of 108 sites at Γ, and HSE06, which has no dispersion here, relaxed the lowest few of those, and each charge's shape at the next. r²SCAN+rVV10 also tried HSE06's lowest. rev-vdW-DF2 relaxed only r²SCAN+rVV10's lowest, or failing that HSE06's. Each of these three functionals has its own lattice, which is held. Forces were brought under 0.025 eV/Å. The charges from −2 to +2 were tried. The screened hybrid is a single point on HSE06's structure. It is r²SCAN with a share of exact exchange that follows the sheet's calculated screening, from 10% at short range to 100% at long range. Spin–orbit coupling is only in the values that name it, which are single points with any moment along the normal. Each listed charge's lowest state in the main cell was tested by our DFT code's search for lower electronic states. A charged cell is corrected to a lone defect by our own form of the dielectric-slab correction (after Komsa and others, Phys. Rev. X 4, 031044), with r²SCAN+rVV10's static polarisabilities and the far atoms' potentials.", "lab_check_and_known_error": "This kind missed its lab check for levels, sites and ionisation energies, and passed it for the type of doping. The levels were measured by tunnelling in Mo and W dichalcogenides on substrates, while these sheets are free, and are themselves uncertain by 0.1 to 0.35 eV. With spin–orbit shifts added, HSE06's one-electron levels missed 21 measured depths by 0.30 eV on average (14% of the gap, against a mark of 10%), mostly by being shallower, and ordered 87% of clearly different pairs rightly. Its charge transition levels missed 12 by 0.29 eV (15%), the screened hybrid's by 0.27 (14%), and both ordered only 55% rightly. HSE06 had the measured type of doping in 24 of 26 cases, and the site, shape or spin in 10 of 14, some of them measured on thicker crystals, and two hosts' ionisation energies missed by 3% on average. Before doubtful measurements were set aside those were 25 of 29, 10 of 15 and, for three hosts, 6%. No formation energy was checked against a measurement. In r²SCAN+rVV10, and mostly in Mo and W dichalcogenides, a cell about twice as large moved formation energies and levels by 0.02 eV on average (under 1% of the mean energy or gap), though a shallow carrier's can move by 0.2. In that functional VASP repeated 49 formation energies to 0.02 eV on average (0.7% of their mean size), and 99 levels to under 0.01 eV (0.3% of the gap). In 59 cases from across this kind, a search with three times the starts found an HSE06 state that was over 0.1 eV lower (4% of a typical gap) at 10 of 195 charges, by up to 0.85 eV, though at none in a Mo or W dichalcogenide.", "definitions": "A defect counts as named while its guests stay near their sites and no other atom leaves its own by most of a bond. Other defects of the same atoms, such as swaps, weren't searched in full. Charge transition levels are thermodynamic, between the lowest shapes and spins found at each charge, and include the weakly screened energy of charging a sheet in vacuum. Of the band gaps, only the screened hybrid's and G₀W₀'s have that energy too, so a level just beyond another method's edge (a negative depth) can be inside a free sheet's gap. The screened hybrid's depths can be a few tenths of an eV too large, as its gap is mostly wider than G₀W₀'s and lacks spin–orbit coupling. A substrate or a dielectric would narrow the gap, and make donors and acceptors shallower. A carrier spreads over the cell if its mean weight on the outer half of the atoms is over 60% of that on all. A charge that is only such a carrier isn't counted, and a method that doesn't hold a charge has no value for its levels. A defect that is positive at mid-gap acts as a donor, and one that is negative as an acceptor, while a neutral one may still be a deep trap. There two charges are given where a level lies within 0.1 eV, and a neutral defect's spread carrier counts as given up. The screening length is 2π times the in-plane polarisability. One-electron levels are Kohn–Sham eigenvalues above that method's valence band, aligned by the far atoms with no charge correction. They're among the ten bands on either side of the last filled one, less those that spread over the cell. Without spin or spin–orbit coupling each holds two electrons. HSE06's solid reservoirs have r²SCAN+rVV10's cells, which are scaled to its own minimum unless they hold layers, chains or molecules. In a limit that is rich in one of the host's elements, the monolayer sets the other's, and no further compound is considered. A method in which the monolayer is unstable against its elements has no such limits. Heights count from the bent sheet, and nearest atoms are in Å from the defect's middle, with z along the normal. Moments are Hirshfeld's. A small v is a vacancy.", "notes": ["Pb_S(0) has another spin within 0.05 eV in HSE06, so its spin is undecided.", "At the charge -1, HSE06 didn't hold a further electron at the defect.", "At the charge -2, r²SCAN+rVV10 didn't hold a further electron at the defect.", "The charge +3 wasn't tried, and may be stable too."], "host_values": {"lattice_constants_Å": {"HSE06": [3.649], "r²SCAN+rVV10": [3.633], "rev-vdW-DF2": [3.629]}, "bonds_in_HSE06_Å": {"Hf–S": [2.55]}, "band_gap_eV": {"HSE06": 2.18, "screened hybrid": 3.05, "r²SCAN+rVV10": 1.63, "rev-vdW-DF2": 1.22, "r²SCAN+rVV10 with spin–orbit coupling": 1.56, "G₀W₀ from r²SCAN, on HSE06's structure": 3.04}, "valence_band_from_the_vacuum_eV": {"HSE06": -7.06, "screened hybrid": -7.5, "r²SCAN+rVV10": -6.71, "rev-vdW-DF2": -6.52, "r²SCAN+rVV10 with spin–orbit coupling": -6.64}, "static_screening_length_in_r²SCAN+rVV10_Å": 101.8, "carriers_trapped_by_the_perfect_sheet": {"about": "In the same cells and methods, the sheet with no defect was searched for a pair of holes or of electrons that traps itself, from joined atoms and broken bonds, and in HSE06 for a single carrier, from a few distortions. A positive depth means that they are lower trapped than in the band, and a negative one that the state is metastable. No barrier to trapping was calculated, and none of this was checked against a measurement.", "states": [{"carriers": "two holes", "structure_in_HSE06": "Of the host's atoms, these have drawn together: S–S from 3.65 to 2.09 Å. Of the host's atoms, these have drawn apart: Hf–S from 2.55 to 3.66 Å (×2). The sheet bends by 0.2 Å across the cell.", "transition": "(+2/0)", "above_the_valence_band_eV": {"HSE06": -0.27, "screened hybrid": 0.06, "r²SCAN+rVV10": -0.7}}]}, "formation_energy_eV_per_formula_unit": {"HSE06": -5.32, "r²SCAN+rVV10": -5.21, "rev-vdW-DF2": -4.72}}, "formation_energy_when_neutral_eV": {"caution": "Some of these results are doubtful; see the notes after them.", "from fcc Pb and α-S": {"HSE06": 4.32, "r²SCAN+rVV10": 4.11, "rev-vdW-DF2": 3.48}, "on the two limits": "They are lower bounds, since a guest's own compounds with the host's elements may form first, which can raise them by several eV.", "Hf-rich, with Pb from fcc Pb": {"HSE06": 1.66, "r²SCAN+rVV10": 1.5, "rev-vdW-DF2": 1.12}, "S-rich, with Pb from fcc Pb": {"HSE06": 4.32, "r²SCAN+rVV10": 4.11, "rev-vdW-DF2": 3.48}, "notes_on_the_results": {"caution": ["A carrier spreads over the cell, so this value depends on the cell's size. In r²SCAN+rVV10 it moves by +0.19 eV from Γ to the zone's boundary."]}}, "charge_with_the_Fermi_level_at_mid_gap": {"HSE06": "+2", "screened hybrid": "+2", "r²SCAN+rVV10": "+2", "rev-vdW-DF2": "+2 or +1"}, "charges_stable_within_the_gap": {"HSE06": [2, 1, 0], "screened hybrid": [2, 1, 0]}, "charge_transition_levels": [{"transition": "(+2/+1)", "caution": "Some of these results are doubtful; see the notes after them.", "from_the_vacuum_eV": {"HSE06": -5.49, "screened hybrid": -5.48, "r²SCAN+rVV10": -5.66, "rev-vdW-DF2": -5.86, "r²SCAN+rVV10 with spin–orbit coupling": -5.66}, "above_the_valence_band_eV": {"HSE06": 1.56, "screened hybrid": 2.02, "r²SCAN+rVV10": 1.05, "rev-vdW-DF2": 0.65, "r²SCAN+rVV10 with spin–orbit coupling": 0.98}, "below_the_conduction_band_eV": {"HSE06": 0.62, "screened hybrid": 1.04, "r²SCAN+rVV10": 0.58, "rev-vdW-DF2": 0.57, "r²SCAN+rVV10 with spin–orbit coupling": 0.58}, "notes_on_the_results": {"caution": ["A carrier spreads over the cell, so this is a shallow, band-like level whose depth is mostly set by the cell's size, above all in the screened hybrid. In r²SCAN+rVV10 it moves by +0.03 eV from Γ to the zone's boundary."]}}, {"transition": "(+1/0)", "caution": "Some of these results are doubtful; see the notes after them.", "from_the_vacuum_eV": {"HSE06": -5.14, "screened hybrid": -5.11, "r²SCAN+rVV10": -5.31, "rev-vdW-DF2": -5.51, "r²SCAN+rVV10 with spin–orbit coupling": -5.31}, "above_the_valence_band_eV": {"HSE06": 1.92, "screened hybrid": 2.39, "r²SCAN+rVV10": 1.4, "rev-vdW-DF2": 1.01, "r²SCAN+rVV10 with spin–orbit coupling": 1.33}, "below_the_conduction_band_eV": {"HSE06": 0.27, "screened hybrid": 0.67, "r²SCAN+rVV10": 0.23, "rev-vdW-DF2": 0.21, "r²SCAN+rVV10 with spin–orbit coupling": 0.23}, "notes_on_the_results": {"caution": ["A carrier spreads over the cell, so this is a shallow, band-like level whose depth is mostly set by the cell's size, above all in the screened hybrid. In r²SCAN+rVV10 it moves by +0.04 eV from Γ to the zone's boundary."]}}], "agreement_of_the_methods": "HSE06, r²SCAN+rVV10 and rev-vdW-DF2 agree on the sign of the formation energy from the elements, and span 0.84 eV, or 19% of the largest. HSE06, screened hybrid, r²SCAN+rVV10 and rev-vdW-DF2 agree on its charge at mid-gap, though a level lies close to there. From the vacuum, the 4 functionals' (+2/+1) levels span 0.38 eV, or 17% of HSE06's gap. From the vacuum, the 4 functionals' (+1/0) levels span 0.40 eV, or 18% of HSE06's gap.", "states": [{"charge": 2, "method": "HSE06", "net_spin_μB": 0, "structure": "One Pb lies 1.11 Å outwards and 1.10 Å sideways from a site of S, with 2 S at 2.81 Å and 2 Hf at 3.44 Å. From it, that site's other neighbours are 1 Hf at 4.30 Å. The sheet bends by 0.4 Å across the cell.", "Bader_charges_e": ["Pb +0.51"], "one_electron_levels_in_the_gap_eV": {"HSE06": ["0.77: filled, 40% on Pb, 35% on Hf, 26% on S"], "r²SCAN+rVV10 with spin–orbit coupling": ["0.46 (×2): filled"]}, "charge_correction_eV": 2.04, "nearest_atoms": ["Pb 0.48 -0.27 2.23", "S 1.27 -2.73 1.11", "S 3.00 0.27 1.10", "Hf -2.46 1.42 -0.42", "Hf -0.48 -1.94 -0.62", "Hf 1.44 1.38 -0.63", "S -2.14 -2.74 1.13", "S 1.30 3.22 1.12", "S -2.24 3.30 1.22", "S -3.98 0.29 1.22", "S -2.34 -0.74 -1.74", "S -0.53 2.39 -1.74"]}, {"charge": 1, "method": "HSE06", "net_spin_μB": 1, "structure": "One Pb lies 1.07 Å outwards and 1.06 Å sideways from a site of S, with 2 S at 2.82 Å and 2 Hf at 3.40 Å. From it, that site's other neighbours are 1 Hf at 4.25 Å. The sheet bends by 0.3 Å across the cell.", "Bader_charges_e": ["Pb +0.45"], "electrons_spread_over_the_cell": 1, "one_electron_levels_in_the_gap_eV": {"HSE06": ["0.70: up, filled, 41% on Pb, 34% on Hf, 25% on S", "0.71: down, filled, 41% on Pb, 34% on Hf, 25% on S"], "r²SCAN+rVV10 with spin–orbit coupling": ["0.41 (×2): filled"]}, "charge_correction_eV": 0.57, "nearest_atoms": ["Pb -0.46 -0.27 2.20", "S -1.29 -2.74 1.14", "S -3.02 0.26 1.14", "Hf 2.44 1.41 -0.42", "Hf 0.45 -1.95 -0.60", "Hf -1.46 1.37 -0.60", "S 2.13 -2.75 1.14", "S -1.31 3.22 1.14", "S 3.96 0.28 1.21", "S 2.22 3.29 1.21", "S 0.50 2.38 -1.74", "S 2.31 -0.75 -1.74", "S -1.42 -0.82 -1.85"]}, {"charge": 0, "method": "HSE06", "net_spin_μB": 2, "structure": "One Pb lies 1.05 Å outwards and 1.05 Å sideways from a site of S, with 2 S at 2.82 Å and 2 Hf at 3.38 Å. From it, that site's other neighbours are 1 Hf at 4.23 Å. The sheet bends by 0.3 Å across the cell.", "largest_moments_μB": ["Hf 0.06", "Hf 0.06", "Hf 0.06"], "Bader_charges_e": ["Pb +0.41"], "electrons_spread_over_the_cell": 2, "one_electron_levels_in_the_gap_eV": {"HSE06": ["0.64: up, filled, 42% on Pb, 33% on Hf, 25% on S", "0.66: down, filled, 42% on Pb, 32% on Hf, 25% on S"], "r²SCAN+rVV10 with spin–orbit coupling": ["0.35 (×2): filled"]}, "nearest_atoms": ["Pb -0.45 -0.26 2.19", "S -1.29 -2.75 1.15", "S -3.03 0.26 1.15", "Hf 2.44 1.41 -0.41", "Hf -1.47 1.37 -0.59", "Hf 0.45 -1.95 -0.59", "S 2.13 -2.75 1.15", "S -1.32 3.22 1.15", "S 3.97 0.28 1.23", "S 2.23 3.30 1.23", "S 0.50 2.38 -1.72", "S 2.31 -0.75 -1.72", "S -1.43 -0.82 -1.84"], "next_states_found": [{"higher_by_eV": {"HSE06": 0.02}, "net_spin_μB": 0, "structure": "One Pb lies 1.04 Å outwards and 1.03 Å sideways from a site of S, with 2 S at 2.83 Å and 2 Hf at 3.36 Å. From it, that site's other neighbours are 1 Hf at 4.21 Å. The sheet bends by 0.3 Å across the cell."}, {"higher_by_eV": {"HSE06": 0.04}, "net_spin_μB": 2, "structure": "One Pb lies 0.89 Å outwards from a site of S, with 3 Hf at 3.23 (×2) and 3.26 Å."}]}], "lowest_neutral_shapes_of_the_search": [{"method": "r²SCAN+rVV10, roughly, in the small cell", "above_the_lowest_eV": 0.0, "net_spin_μB": 0, "structure": "One Pb lies 0.87 Å outwards and 0.59 Å sideways from a site of S, with 3 Hf at 3.19, 3.25 and 3.65 Å."}, {"method": "r²SCAN+rVV10, roughly, in the small cell", "above_the_lowest_eV": 0.08, "net_spin_μB": 0, "structure": "One Pb lies 0.99 Å outwards and 0.94 Å sideways from a site of S, with 2 S at 2.92 Å and 2 Hf at 3.28 Å. From it, that site's other neighbours are 1 Hf at 4.09 Å."}], "run_times": ["r²SCAN+rVV10 single point in our DFT code (36 atoms): 14 s on 4 vCPUs (AMD EPYC).", "r²SCAN+rVV10 rough relaxations of the search, up to eight in turn, in our DFT code, 19 runs (36 atoms): 60 to 1,153 s each on 4 vCPUs (AMD EPYC 9755).", "relaxations with a learned potential, and not DFT (36 atoms): 6 s on one shared H100.", "r²SCAN+rVV10 single point in our DFT code, 5 runs (108 atoms): 43 to 260 s each on 16 vCPUs (AMD EPYC, AMD EPYC 9755, Intel Xeon 6975P-C).", "r²SCAN+rVV10 relaxation in our DFT code, 12 runs (108 atoms): 159 to 450 s each on 16 vCPUs (AMD EPYC 9755, Intel Xeon 6975P-C).", "HSE06 single point in our DFT code (108 atoms): 17 s on one H200.", "HSE06 relaxation in our DFT code, 9 runs (108 atoms): 13 to 40 s each on one H100.", "HSE06 search for a lower electronic state in our DFT code, 5 runs (108 atoms): 37 to 108 s each on one H100.", "r²SCAN+rVV10 search for a lower electronic state in our DFT code, 4 runs (108 atoms): 454 to 883 s each on 16 vCPUs (AMD EPYC 9755, Intel Xeon 6975P-C).", "screened hybrid single point in our DFT code (108 atoms): 38 s on one H200.", "screened hybrid single point with a search for a lower electronic state in our DFT code, 3 runs (108 atoms): 54 to 159 s each on one H100.", "rev-vdW-DF2 single point in our DFT code (108 atoms): 30 s on 16 vCPUs (AMD EPYC).", "rev-vdW-DF2 relaxation with a search for a lower electronic state in our DFT code, 3 runs (108 atoms): 121 to 357 s each on 16 vCPUs (AMD EPYC 9755, Intel Xeon 6975P-C).", "r²SCAN+rVV10 spin–orbit single point in our DFT code (108 atoms): 22 s on one H100.", "r²SCAN+rVV10 spin–orbit single point with a search for a lower electronic state in our DFT code, 3 runs (108 atoms): 26 to 46 s each on one H100."]}